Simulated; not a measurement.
{"formula": "Fe2Sb3As", "space_group": "Pm", "property": "electric field gradients and quadrupole couplings", "method": {"name": "r²SCAN", "program": "dft", "known_error": "In our tests on 74 crystals, none a known magnet or with a U, 83 quadrupole couplings lay typically 10% from the measured ones, but small ones can be far off, and in four salts with nearly degenerate d orbitals Fe's Mössbauer splittings were mostly 1.6 to 3 times too large."}, "notes": ["The gradients are for atoms at rest. Vzz is the tensor's principal value of largest size. A coupling is the size of eQVzz/h, for the isotope's tabulated quadrupole moment Q (Stone, IAEA, INDC(NDS)-0833, 2021). A site's number counts its element's sites in the structure's order.", "Spin–orbit coupling is left out, which can move the gradients at and beside Sb. In our tests it moved some heavy elements' by next to nothing, and Bi's in Bi₂Se₃ by over half.", "The gradients are those of the magnetic state, whose order, uneven filling of the orbitals or slight distortion can give a site a gradient or an asymmetry that the structure's symmetry forbids. Where it makes a site's atoms differ, the largest is given. An NQR line leaves out the hyperfine field of that order, which would split it.", "The remaining notes are on the crystal's structure and ground state.", "r²SCAN puts the magnetic metals Cr, Fe and Co too low in energy beside many of their compounds, so one that has been made can seem unstable, most of all where that element is among its competing phases.", "r²SCAN can give a metal moments that are too large, or that the real one lacks, and can choose the wrong order."], "caution": "Some of these results are doubtful; see the notes after them.", "values": {"sites": {"Fe1": {"Vzz_1e21_V_per_m2": 5.06, "asymmetry": 0.32}, "Fe2": {"Vzz_1e21_V_per_m2": 5.68, "asymmetry": 0.92}, "Sb1": {"Vzz_1e21_V_per_m2": -21.0, "asymmetry": 0.06, "isotope": "121Sb", "quadrupole_coupling_size_MHz": 276, "highest_NQR_line_MHz": 82.7}, "Sb2": {"Vzz_1e21_V_per_m2": -21.4, "asymmetry": 0.13, "isotope": "121Sb", "quadrupole_coupling_size_MHz": 281, "highest_NQR_line_MHz": 84.0}, "Sb3": {"Vzz_1e21_V_per_m2": -23.7, "asymmetry": 0.12, "isotope": "121Sb", "quadrupole_coupling_size_MHz": 311, "highest_NQR_line_MHz": 93.1}, "As": {"Vzz_1e21_V_per_m2": -13.7, "asymmetry": 0.29, "Vzz_axis": "towards a neighbouring Fe", "isotope": "75As", "quadrupole_coupling_size_MHz": 103, "highest_NQR_line_MHz": 52.4}}}, "structure": {"cell": {"a": 5.554, "b": 3.364, "c": 6.381, "beta": 91.53}, "sites": [["Fe", "1a", 0, 0, 0], ["Fe", "1b", 0.4663, 0.5, 0.4783], ["Sb", "1a", 0.1716, 0, 0.6259], ["Sb", "1a", 0.7685, 0, 0.346], ["Sb", "1b", 0.662, 0.5, 0.8525], ["As", "1b", 0.2855, 0.5, 0.1342]], "relaxed_in": "r²SCAN", "starting_structure": "a calculated one from the Open Quantum Materials Database"}, "ground_state": {"method": "r²SCAN", "program": "dft", "energy_above_hull_meV_per_atom": 90, "magnetic_order": "ferrimagnetic"}, "notes_on_the_results": {"notes": ["By Löwdin's projections, As's p orbital along the axis of Vzz holds 1.32 electrons, and the two across it 1.14 each on average. These counts move charge from anions to cations, so they compare only between sites with like neighbours, and to about 0.03 electron. In our tests an imbalance of under 0.2 electron followed the gradient poorly.", "At Fe1, Fe2, Sb1, Sb2 and Sb3, a coarser mesh of k-points may change the gradient by up to a quarter, or by 0.04 × 10²¹ V/m² where it is small.", "Where the asymmetry is near 1, Vzz's sign and axis say little."]}, "run_times": {"this_property": ["r²SCAN single point with electric field gradients, 2 runs (6 atoms, spin-polarised): 2.6 min (1,456 k-points) and 4.3 min (3,366 k-points) on 16 vCPUs (AMD EPYC).", "r²SCAN single point (6 atoms, 720 k-points, spin-polarised): 71 s on 16 vCPUs (AMD EPYC).", "Together these used 2.2 vCPU-hours."]}}